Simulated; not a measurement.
{"formula": "TiFe4Sn", "space_group": "F-43m", "property": "surface energy and work function", "of": {"face": "(1 1 1)", "terminations": ["half a plane of Sn, with Fe at 0.50 Å beneath it as cut", "half a plane of Sn, with 3 Fe at 1.50 Å beneath it as cut"]}, "method": {"name": "r²SCAN on a slab", "program": "dft", "known_error": "In our r²SCAN tests on four faces of Fe and Ni, work functions were 0.25 to 1.0 eV too low, and Fe's mean surface energy matched measurement; other magnets' are untested."}, "notes": ["The slab was started in the crystal's magnetic order, and no other was tried at the face.", "The surface stress is rough: in our test on one face of a metal, it went from 0.8 to 1.9 N/m with the mesh and the thickness.", "The moments are sizes, for each element's outermost atoms, however deep those lie. Each is within a sphere whose radius is about 0.4 of its atom's shortest bond, so a change in that bond at the face changes the value by that alone.", "The cut leaves half of one plane on each side, and a face that ends in a whole plane can have very different values.", "The cut breaks 28.9 Fe–Sn (2.87 Å), 14.5 Fe–Fe (2.45 Å), 14.5 Ti–Fe (2.87 Å) and 9.6 Ti–Sn (3.00 Å) bonds per nm², for the two new faces together.", "The slab's two sides differ, so its energy and stress are their means, and any pair of numbers is in the order of the terminations.", "The slab is bare and stoichiometric. A learned potential (PET-OMat) chose its cut and starting positions, from which r²SCAN relaxed it, with its middle held. A reconstruction may have been missed, and no other thickness was tried.", "The values leave out spin–orbit coupling.", "The remaining notes are on the crystal's structure and ground state.", "r²SCAN puts the magnetic metals Cr, Fe and Co too low in energy beside many of their compounds, so one that has been made can seem unstable, most of all where that element is among its competing phases.", "r²SCAN can give a metal moments that are too large, or that the real one lacks, and can choose the wrong order."], "values": {"mean_surface_energy_J_per_m2": 1.99, "work_function_eV": [4.17, 4.74], "mean_tensile_surface_stress_averaged_over_directions_N_per_m": 1.0, "outer_atoms_move_out_from_slab_middle_A": [{"Sn": -0.03}, {"Sn": -0.1}], "moment_within_spheres_of_topmost_atoms_μB": [{"Fe": 2.95, "Ti": 1.24}, {"Fe": 2.86, "Ti": 1.16}], "their_moment_within_spheres_in_the_crystal_μB": [{"Fe": 2.55, "Ti": 1.26}, {"Fe": 2.55, "Ti": 1.26}]}, "structure": {"cell": {"a": 6.923}, "sites": [["Ti", "4a", 0, 0, 0], ["Fe", "16e", 0.6251, 0.6251, 0.6251], ["Sn", "4c", 0.25, 0.25, 0.25]], "relaxed_in": "r²SCAN", "starting_structure": "a calculated one from the Alexandria database", "slab": {"atoms": 36, "thickness_A": 12.0, "surface_cell": {"a": 4.89, "b": 8.48, "gamma": 90.0}}}, "ground_state": {"method": "r²SCAN", "program": "dft", "energy_above_hull_meV_per_atom": 6, "magnetic_order": "ferrimagnetic"}, "notes_on_the_results": {"notes": ["Another cut of this face gives 1.8 J/m², as the mean of its two sides."]}, "run_times": {"this_property": ["The learned potential PET-OMat, first guess at the structure, which DFT may not use (6 atoms): 12 s on 4 vCPUs (AMD EPYC).", "The learned potential PET-OMat, screening and relaxations of candidate slabs, 3 runs (at most 96 atoms): from 31 s (1 face) to 2.4 min (7 faces) on 16 vCPUs, summing to 3.5 min.", "r²SCAN relaxation in a fixed cell, 6 runs (spin-polarised, cell with vacuum): from 56 s (18 atoms, 64 k-points, 4 steps) to 4.8 min (36 atoms, 36 k-points, 5 steps) on 16 vCPUs (Intel Xeon), summing to 16 min.", "r²SCAN single point, 8 runs (spin-polarised): from 35 s (18 atoms, 144 k-points, cell with vacuum) to 5.0 min (36 atoms, 84 k-points, cell with vacuum) on 16 vCPUs (Intel Xeon), summing to 24 min.", "r²SCAN single point, 3 runs (6 atoms, spin-polarised): from 3.4 min (2,736 k-points) to 5.8 min (2,592 k-points) on 4 vCPUs (Intel Xeon), summing to 13 min.", "Together these used 12 vCPU-hours.", "These runs were for 6 cuts of its faces together."]}}